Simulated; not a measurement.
{"film": "amorphous In–Ga–Zn oxide (In:Ga:Zn = 1:3:6)", "defect": "one H in an oxygen vacancy", "method": "Plane-wave PAW DFT in VASP 6.6.1, with the potentials In_d, Ga_d_GW, Zn, O and H, at 450 eV, in a periodic amorphous cell of about 72 metal atoms, made self-consistent at the one k-point (¼, ¼, ¼). Each run begins with a rough one in PBEsol, which in a charged cell gives a BRMIX warning, as it starts from neutral atoms. Every run is a single point at a structure that r²SCAN relaxed in our DFT code, in a cell that a learned potential had quenched. A defect's structure is a minimum from a search about one site. It needn't be the lowest there, nor its charge the stable one. The cell has one defect for about 100 O, and a uniform background cancels any charge. Its O are matched to the perfect film's by the least movement, which also names any vacant site, and a distance from the defect is from the nearest of that site and its H. r²SCAN and LAK are meta-GGAs, and HSE06 is a screened hybrid. A shift is a core electron's binding energy, as XPS sees it, less its element's mean in the perfect cell. An initial-state shift has no hole, and is that of the depth of r²SCAN's 1s level, for the metals too. A shift with the hole comes from the cost in total energy of taking an electron from one atom's O 1s, In 3d, Ga 2p or Zn 2p shell and out of the cell, while the valence electrons relax, without spin, and the atoms and the other core electrons are held. That cost less the 1s level's depth is set against its mean over eight O, or two atoms of that metal, drawn at random from the perfect cell, and the difference is added to the initial-state shift. A defect's cell is aligned with the perfect one on the levels of the half of the atoms that lie furthest from the defect. The atoms described are any hydroxyl's O, the nearest metal to any H on metal and, where electrons are trapped, the nearby metal or pair of metals whose spheres gain most s electrons in r²SCAN. Beside an H, those must also match the metals that hold the electrons in our DFT code. If that leaves no O or no metal, the most changed one is added, which is that within 4 Å whose 1s level the defect moves most, up or down. In, Ga and Zn count as bonded to O within 2.65, 2.35 and 2.5 Å, and to H within 2.45, 2.2 and 2.25, and H to O within 1.3.", "film's_making": "The film is modelled by 8 cubic, periodic and stoichiometric cells of 154 atoms, with no surface and no hydrogen of their own. A learned potential cooled each from a melt, at 10 K/ps from 1,900 to 700 K, at no pressure. r²SCAN relaxed the cells to zero pressure, though a cube keeps a shear stress of about 1 GPa, and aged them: it put a vacancy (neutral, and +2) or a proton at each O, or a hydride beside each metal atom, relaxed, undid that and relaxed again, and kept any form that was over 0.04 eV lower with no O–O or metal–metal bond. A wider search can still find lower ones. A sputtered or ALD film isn't made so, and its structure may differ.", "known_errors": "An initial-state shift can have the wrong sign beside a defect: in our first 450 or so defects, r²SCAN's hole added 0.4 to 1.0 eV at a hydroxyl, and took 0.3 to 1.0 eV from a metal with trapped electrons, 0.2 ± 0.1 from a hydride's metal and 0.1 ± 0.2 from an O beside a vacancy. Beside a charged defect that was alone, with no free carriers, the shifts would be roughly 0.2 eV higher for each positive charge and lower for each negative one, which can be 100% of them, and that isn't added. The few drawn atoms leave the zero of the shifts with a hole unsure by about 0.04 eV, or 8% of a shift of 0.5 eV. In five defects' cells, a cutoff of 600 eV or four k-points moved r²SCAN's shifts by at most 0.01 eV, or 2% of their mean size. Between gases, such shifts were within about 5% of those of PySCF with all electrons, though each metal had only two or three gases. No larger cell was tried, and no second code has repeated a film.", "lab_check": "Against hydroxyls' measured O 1s shifts in eight crystalline hydroxides and oxyhydroxides, r²SCAN's were 14% (0.16 eV) off on average, mostly too small, which passes our bar of 25%. LAK's and HSE06's were 12% off. In amorphous InGaZnO₄, ZnGa₂O₄ and ZnAl₂O₄, seven separations of O 1s from a metal's line, less the same in that metal's own oxide, were 92% (0.23 eV) off in r²SCAN, which misses that bar, though the sources themselves scatter by 0.1 to 0.3 eV. The shifts of metal–metal bonds in GaSe and InSe had the right sign and were 33% too small, but are too few for a test. No shift at a vacancy or a hydride was checked.", "series": "XPS shifts: single H atoms in oxygen vacancies in amorphous In–Ga–Zn oxide (In:Ga:Zn = 1:3:6)", "cell": {"name": "cell 1, site 139", "atoms_with_no_defect": "In7 Ga21 Zn42 O84", "side_Å": 12.53, "film's_density_g/cm³": 5.44}, "charge": "−1", "hydrogen_is": "H on metal", "metals_about_the_vacant_site_in_the_perfect_film": "InGaZn", "atoms_within_4_Å_of_the_defect_or_described_below,_by_their_numbers_in_this_cell,_xyz_in_Å": "the vacant site: -0.52 -0.49 0.53; H 153: 0.00 0.00 0.00; Ga 9: 1.37 0.31 0.63; Zn 51: -1.43 -2.65 0.68; O 145: 0.12 -2.86 1.69; O 125: -2.28 0.72 -1.50; O 142: 1.35 0.56 2.46; O 95: 2.80 -0.77 0.14; O 119: 2.22 1.96 0.15; Zn 37: -0.35 0.77 3.37; O 87: -0.13 1.92 -2.47; O 121: -3.04 -2.13 1.62; O 104: -1.46 -0.82 3.58; Ga 16: -1.59 2.43 -1.45; In 6: -1.18 0.07 -3.14; Zn 28: 1.26 2.80 -1.39; O 81: -1.87 1.87 2.57; In 2: -3.20 0.02 2.55; O 132: -1.04 3.25 0.10; O 106: -0.61 -1.89 -2.80; Zn 66: -0.09 -2.25 3.52; O 115: -4.13 0.15 0.63; O 83: -2.10 -3.76 -0.75; Zn 61: -3.88 -0.37 -1.54; Ga 12: 3.42 -1.26 -1.56; Zn 68: -4.56 0.96 4.53", "about_this_form": ["In r²SCAN this form's highest filled level lies over the conduction edge or within 0.3 eV of it, so in a larger cell the band may take its electrons.", "Its H is bonded as at charge +1, and metals nearby trap the two further electrons. Except in Ga-rich films with no In, such forms nearly always lie over their site's form at +1 in HSE06, even with the Fermi level at the conduction edge."], "atoms": [{"line": "O 1s of atom 145", "is": "the most changed O within 4 Å", "neighbours_(and_how_many_O_each_metal_has)": "Zn at 1.86 Å (3 O), Zn at 1.90 Å (4 O), Zn at 1.94 Å (4 O)", "from_the_defect_Å": 2.72, "in_the_perfect_film": "Zn at 1.86 Å (4 O), Zn at 1.90 Å (4 O), Zn at 1.92 Å (4 O)", "moved_from_there_Å": 0.17, "initial-state_shift_in_r²SCAN_eV": -0.14, "of_which_the_change_from_the_perfect_film_eV": 0.55, "shift_with_the_hole_eV": {"r²SCAN": -0.19, "LAK": -0.18, "HSE06": -0.2}}, {"line": "Ga 2p of atom 9", "is": "the nearest metal to an H on metal", "neighbours": "O at 1.85, 1.86 and 1.91 Å; H at 1.54 Å; nearest metal Zn at 3.01 Å", "from_the_defect_Å": 1.54, "in_the_perfect_film": "O at 1.83, 1.84, 1.89 and 1.92 Å; nearest metal Zn at 2.96 Å", "moved_from_there_Å": 0.31, "initial-state_shift_in_r²SCAN_eV": 0.0, "of_which_the_change_from_the_perfect_film_eV": -0.28, "shift_with_the_hole_eV": {"r²SCAN": -0.04, "LAK": -0.04, "HSE06": -0.07}}, {"line": "In 3d of atom 2", "is": "a metal with a share of the trapped electrons", "neighbours": "O at 2.14, 2.20, 2.27 and 2.35 Å; nearest metal Zn at 2.58 Å", "from_the_defect_Å": 3.4, "in_the_perfect_film": "O at 2.05, 2.13, 2.13, 2.17 and 2.19 Å; nearest metal Zn at 2.91 Å", "moved_from_there_Å": 1.28, "s_electrons_gained_in_r²SCAN": 0.21, "initial-state_shift_in_r²SCAN_eV": -0.21, "of_which_the_change_from_the_perfect_film_eV": -0.12, "shift_with_the_hole_eV": {"r²SCAN": -0.88, "LAK": -0.91, "HSE06": -0.99}}, {"line": "Zn 2p of atom 68", "is": "a metal with a share of the trapped electrons", "neighbours": "O at 1.90, 2.06 and 2.10 Å; nearest metal In at 2.58 Å", "from_the_defect_Å": 5.87, "in_the_perfect_film": "O at 1.92, 1.96, 2.00 and 2.27 Å; nearest metal Zn at 2.83 Å", "moved_from_there_Å": 0.67, "s_electrons_gained_in_r²SCAN": 0.07, "initial-state_shift_in_r²SCAN_eV": 0.54, "of_which_the_change_from_the_perfect_film_eV": -0.07, "shift_with_the_hole_eV": {"r²SCAN": -0.14, "LAK": -0.21, "HSE06": -0.23}}], "other_atoms_within_4_Å": {"columns": "the atom (and its neighbours), its distance from the defect in Å, its initial-state shift in r²SCAN, and the change in that from the perfect film, in eV", "rows": ["Zn 51 (3 O, was 4 O) 2.36 0.77 0.67", "O 125 (InGaZn) 2.82 -0.67 -0.15", "O 142 (Ga2Zn, was Ga2Zn2) 2.87 0.05 -0.41", "O 95 (Ga2Zn) 2.90 -0.05 -0.12", "O 119 (GaZn3) 2.96 0.28 -0.08", "Zn 37 (4 O, was 5 O) 3.12 -0.14 -0.24", "O 87 (InGaZn) 3.13 -0.73 -0.06", "O 121 (InGaZn2) 3.20 0.18 0.17", "O 104 (InZn3) 3.22 -0.28 -0.23", "Ga 16 (4 O) 3.25 -0.53 -0.04", "In 6 (5 O) 3.35 -0.27 -0.05", "Zn 28 (4 O) 3.37 -0.62 0.11", "O 81 (In2GaZn) 3.40 0.06 0.00", "O 132 (Ga2Zn) 3.41 -0.23 0.00", "O 106 (InGaZn) 3.44 -0.33 -0.07", "Zn 66 (4 O) 3.50 -0.17 -0.10", "O 115 (In2Zn2, was In2Zn) 3.67 -0.58 -0.14", "O 83 (GaZn3) 3.86 0.49 0.12", "Zn 61 (5 O, was 4 O) 3.95 -0.29 -0.33", "Ga 12 (4 O) 3.96 0.49 -0.02"]}, "initial-state_shifts_in_r²SCAN_of_the_cell's_83_O": {"mean_change_from_the_perfect_film_of_the_13_within_4_Å_eV": -0.03, "greatest_eV": {"here": 0.83, "at_the_same_sites_in_the_perfect_film": 0.93}, "number_over_+0.8_eV": {"here": 1, "at_the_same_sites_in_the_perfect_film": 2}}, "rough_addition_to_the_shifts_beside_the_defect_if_it_were_alone,_with_no_background_or_free_carriers,_as_a_point_charge_in_the_film's_calculated_static_permittivity_eV": -0.24, "mean_seconds_for_one_hole_on_16_vCPUs,_with_the_last_two_starting_from_r²SCAN's_orbitals": {"the start in PBEsol": 218, "r²SCAN": 274, "LAK": 363, "HSE06": 2288}, "run_times": ["r²SCAN ground state, with core levels and field gradients, in VASP, 2 runs (154 atoms): 414 to 474 s each on 16 vCPUs (AMD EPYC, Intel Xeon).", "single points with a core hole in r²SCAN, then LAK, then HSE06, in VASP, 4 runs (154 atoms): 2,768 to 4,184 s each on 16 vCPUs (AMD EPYC, Intel Xeon).", "LAK ground state, with core levels and field gradients, in VASP (154 atoms): 605 s on 16 vCPUs (AMD EPYC).", "HSE06 ground state, with core levels and field gradients, in VASP (154 atoms): 2,545 s on 16 vCPUs (AMD EPYC)."]}